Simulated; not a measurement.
{"formula": "Mg30CoAlO32", "space_group": "P4/mmm", "property": "orbital make-up of the electronic states", "method": {"name": "r²SCAN+U (U = 2.3 eV on Co), with Löwdin's projections of the states", "program": "our DFT code", "known_error": "In our tests on eleven compounds of Cr to Ni, VASP's U, which acts on other orbitals than our DFT code's, gave the d states 1 to 9 points more of the valence edge, in one made the lowest empty state another band's, and moved the d states' centre up by up to 0.4 eV and the anion's p down by up to 0.6 in the five where those were compared, while another choice of orbitals often changes a share by 10 to 60% of itself."}, "notes": ["Our DFT code projects the states on free atoms' orbitals, made orthogonal by Löwdin's method, and our own script averages over energy, so counts and shares are approximate.", "A shell's centre is the mean energy of the middle 80% of its filled states, over all its element's atoms, and its marks are the means around their 10% and 90% points. Its count includes its share of the bonds, so a formally empty shell has one too.", "What a shell has below the lowest energy that is counted, as in the 2s bands of N, O and F, is left out, so its count can be short.", "Energies are from the valence-band top, and states are counted down to −12 eV. A shell may have gaps between its marks, so its centre is a mean and needn't be a level. Weight in a distant band can pull a mark far out, and the centre too.", "The U lowers the filled states of the shell that it acts on and raises the empty ones, so these figures depend on its size.", "The shares of the highest filled and the lowest empty state are means over any states that are degenerate with them. Those within 0.3 eV can differ, since a flatter band nearby can outweigh that state.", "The remaining notes are on the crystal's structure and ground state.", "In our tests on oxides, the gap in r²SCAN with a U missed measured ones by 0.5 eV on average, and was about as often too wide as too narrow.", "r²SCAN+U can choose the wrong magnetic order, or give one to a crystal that really has none."], "caution": "Some of these results are doubtful; see the notes after them.", "structure": {"cell": {"a": 8.405, "c": 8.402}, "sites": [["Mg", "1a", 0, 0, 0], ["Mg", "1c", 0.5, 0.5, 0], ["Mg", "2e", 0, 0.5, 0.5], ["Mg", "2f", 0, 0.5, 0], ["Mg", "4j", 0.2488, 0.2488, 0], ["Mg", "4k", 0.2462, 0.2462, 0.5], ["Mg", "8s", 0.2468, 0, 0.2523], ["Mg", "8t", 0.2484, 0.5, 0.2499], ["Co", "1b", 0, 0, 0.5], ["Al", "1d", 0.5, 0.5, 0.5], ["O", "2g", 0, 0, 0.2384], ["O", "2h", 0.5, 0.5, 0.2638], ["O", "4i", 0, 0.5, 0.2505], ["O", "4l", 0.2527, 0, 0], ["O", "4m", 0.2647, 0, 0.5], ["O", "4n", 0.2532, 0.5, 0], ["O", "4o", 0.267, 0.5, 0.5], ["O", "8r", 0.2506, 0.2506, 0.2506]], "relaxed_in": "r²SCAN+U (U = 2.3 eV on Co)", "starting_structure": "a calculated one from the Materials Project"}, "values": {"filled_shells": {"Co 3d": {"electrons_per_atom": 7.9, "centre_eV": -0.74, "lower_mark_eV": -3.6, "upper_mark_eV": 0.0}, "Al 3p": {"electrons_per_atom": 0.7, "centre_eV": -7.2, "lower_mark_eV": -7.7, "upper_mark_eV": -5.5}, "O 2p": {"electrons_per_atom": 5.5, "centre_eV": -5.34, "lower_mark_eV": -7.3, "upper_mark_eV": -4.0}}, "shares_within_0.3_eV_of_the_valence_band_top_percent": {"Co 3d": 92, "O 2p": 6, "the rest": 2}, "shares_within_0.3_eV_of_the_conduction_band_bottom_percent": {"O 2p": 3, "the rest": 97}, "shares_of_the_highest_filled_state_percent": {"Co 3d": 92, "O 2p": 6, "the rest": 2}, "shares_of_the_lowest_empty_state_percent": {"the rest": 100}, "other_spins_edge_below_the_valence_band_top_eV": 0.78, "other_spins_edge_above_the_conduction_band_bottom_eV": 0.02, "top_and_bottom_have_opposite_spins": true}, "ground_state": {"method": "r²SCAN+U", "program": "our DFT code", "energy_above_hull_meV_per_atom": 32, "magnetic_order": "ferromagnetic", "kind_of_order_is_decided_in_this_method": false}, "notes_on_the_results": {"notes": ["The rest of the states lies in shells that aren't named, such as most elements' outer s, or in no orbital, as between the atoms. At the conduction-band bottom it is so large that the named shells are a poor description. Most metals' empty p shells aren't projected on, so their neighbours' counts and shares take in part of that weight.", "The remaining notes are on the crystal's structure and ground state.", "The lowest calculated mixture of competing phases rests on the fitted energy of Co, with which that metal's compounds are usually off by 0.1 eV for each of its atoms, and seldom by over 0.3. Alloys and other metal-rich compounds of Co are left out in r²SCAN+U, and one of them might lower the mixture.", "The magnetic order is undecided, since the lowest states are too close to rank with confidence. The spins lie 8.4 Å or more apart and hardly couple, so they would be paramagnetic at all but the lowest temperatures."]}, "run_times": {"this_property": ["Our DFT code, r²SCAN+U single point with density of states (64 atoms, 3×3×3 k-mesh, 7×7×7 k-mesh for the density of states, spin-polarised): 5.3 min on 16 vCPUs (Intel Xeon)."]}}